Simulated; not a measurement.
{"formula": "AgMgGaTe3", "space_group": "Cm", "property": "piezoelectric response", "method": {"name": "r²SCAN+rVV10, from the Berry phases and stresses of strained cells, the Born charges and the vibrations at Γ, at 0 K, with the response to a field in r²SCAN", "program": "dft", "known_error": "In our tests of r²SCAN on three crystals like wurtzite, d₃₃ was 2 to 20% from the measured one, and a soft crystal's coefficients, or those whose electrons' and atoms' parts largely cancel, can be much further off."}, "notes": ["The coefficients are the independent ones of one domain, in Voigt's notation, with x along a and y in the plane of a and b. e is for a held strain, and d for a free crystal.", "The values leave out spin–orbit coupling.", "The remaining notes are on the crystal's structure and ground state.", "r²SCAN+rVV10 puts Cu's and Ag's filled d levels too high, so such a compound's gap is typically 0.6 to 1.1 eV too narrow, and can close."], "caution": "Some of these results are doubtful; see the notes after them.", "values": {"largest_longitudinal_e_C_per_m2": 0.11, "largest_longitudinal_d_pC_per_N": 2.9, "largest_shear_d_pC_per_N": 7.0, "size_of_hydrostatic_d_pC_per_N": 0.4, "largest_longitudinal_g_mV_m_per_N": 31.9, "largest_thickness_coupling_k2_percent": 0.2, "largest_shear_thickness_coupling_k2_percent": 0.5, "largest_clamped_film_e31f_C_per_m2": 0.11, "largest_harvesting_figure_GPa": 0.1, "e_C_per_m2": {"e11": 0.1, "e12": -0.06, "e13": -0.02, "e15": 0.01, "e24": -0.03, "e26": -0.04, "e31": 0.03, "e32": 0.0, "e33": -0.08, "e35": -0.04}, "d_pC_per_N": {"d11": 2.5, "d12": -1.4, "d13": -1.1, "d15": 1.0, "d24": -3.4, "d26": -6.2, "d31": 1.2, "d32": 0.5, "d33": -2.1, "d35": -1.4}, "elastic_constants_GPa": {"C11": 73.1, "C12": 28.8, "C13": 35.4, "C22": 65.4, "C23": 34.7, "C33": 64.2, "C44": 17.4, "C55": 16.3, "C66": 9.2, "C15": -2.6, "C25": -4.9, "C35": 5.5, "C46": -4.8}}, "structure": {"cell": {"a": 14.784, "b": 4.408, "c": 6.409, "beta": 115.9}, "sites": [["Ag", "2a", 0, 0, 0], ["Mg", "2a", 0.328, 0, 0.3292], ["Ga", "2a", 0.6594, 0, 0.6423], ["Te", "2a", 0.1619, 0, 0.8896], ["Te", "2a", 0.4988, 0, 0.2574], ["Te", "2a", 0.8239, 0, 0.5852]], "relaxed_in": "r²SCAN+rVV10", "starting_structure": "a calculated one, made by putting other elements into a structure from the Materials Project or the Crystallography Open Database and relaxing it with the learned potential PET-OMat"}, "ground_state": {"method": "r²SCAN+rVV10", "program": "dft", "energy_above_hull_meV_per_atom": 31, "magnetic_order": "none"}, "notes_on_the_results": {"notes": ["The longitudinal e is largest in size along (x, y, z) = (1.00, 0.00, 0.10), at +0.11 C/m². Of that, −0.46 comes from the electrons with the atoms held, and +0.57 from the atoms' shifts.", "A plate's most nearly longitudinal thickness vibration has a coupling k² of up to 0.2%, with the plate's normal along (x, y, z) = (0.99, 0.00, 0.13). Along it, the static permittivity with the cell held is 9.6, and the stiffness against stretching is 72 GPa. A shear thickness vibration's k² is up to 0.5%, with the normal along (x, y, z) = (0.73, 0.00, 0.69). Its motion is along (x, y, z) = (0.71, 0.00, −0.70), with an e of 0.09 C/m² in size and a stiffness at zero field of 17.0 GPa. The static permittivity along that normal is 9.7.", "In a film that its substrate holds in the plane, the transverse coefficient e₃₁,f, which is the charge on its faces for a stretch in the plane, is up to 0.11 C/m² in size, with the film's normal along (x, y, z) = (0.28, 0.00, 0.96). With that normal, e₃₁,f is +0.11 C/m² for a stretch along (x, y, z) = (0.96, 0.00, −0.28), against +0.04 for one across that. Of the +0.11, −0.39 comes from the electrons with the atoms held, and +0.50 from the atoms' shifts, to which the vibration at 239 cm⁻¹ (86% Mg and 13% Te, by kinetic energy) gives +0.32. The harvesting figure e₃₁,f²/ε is up to 0.1 GPa, with the normal along (x, y, z) = (0.28, 0.00, 0.96), where the film's relative permittivity is 9.8.", "In size, the largest longitudinal d is 2.9 pC/N, along (x, y, z) = (0.41, 0.82, 0.39). The largest voltage coefficient g of a plate with electrodes on its faces, which is d over the free crystal's permittivity, both along its normal, is 31.9 mV m/N, along (x, y, z) = (0.99, 0.00, 0.15). The largest shear coefficient of any cut is 7.0 pC/N in size, with the field along b, and the shear in a plane that contains the field. The hydrostatic coefficient, which is the polarisation that an equal pressure on all sides gives, is 0.4 pC/N in size.", "The electrons' and the atoms' parts largely cancel, so e and the figures that follow from it are rough."]}, "run_times": {"this_property": ["r²SCAN+rVV10 finite-difference Γ-point phonons with their ground state (6 atoms, 192 k-points): 8 s on one H100 GPU.", "r²SCAN DFPT permittivity and Born charges with their ground state (6 atoms, 192 k-points, further k-points of its own for the field's response): 47 s on 16 vCPUs (AMD EPYC).", "r²SCAN+rVV10 single point with Berry-phase polarisation, 9 runs (6 atoms, 700 k-points): 44 to 93 s each on 16 vCPUs (AMD EPYC), summing to 9.6 min.", "Together these used 2.8 vCPU-hours and 8 s of an H100."]}}